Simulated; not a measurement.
{"step": "Al(CH3CH(CH2)CH3)3I* + ZrI3* → Al(CH3CH(CH2)CH3)2I* + Zr(CH3CH(CH2)CH3)I3*", "abbreviations": {"CH3CH(CH2)CH3": "isobutyl, C4H9"}, "face": "D0₂₃-ZrAl₃(110)", "about": "Part of a network of reactions for the thermal atomic layer deposition of ZrAl3 on itself. The slab was cut from the crystal at rev-vdW-DF2's lattice (a = 4.007, c = 17.296 Å), and is 8.6 Å thick, with its lowest 57% of atoms held and Al outermost. In rev-vdW-DF2 it had the lowest surface energy of 26 endings of 5 low-index faces that aren't polar, each in its smallest cell, at chemical potentials midway between those of the film's equilibria with its two neighbouring solids. In rev-vdW-DF2's tests of this slab with Cl, CO and an adatom, a finer k-mesh than the energies' moved an energy of adsorption by up to 0.03 eV (1.9%), a wider cell (where the site was the same) by 0.01 eV (0.7%), and more held layers by 0.05 eV (3.6%), where the percentages are of those energies' mean size. The film is taken to be this form of the crystal, though it may grow in another, or be amorphous.", "method": "Plane-wave PAW DFT in our DFT code. rev-vdW-DF2 made the structures and vibrations, from starts that learned potentials proposed, and r²SCAN+rVV10, optB88-vdW and RPBE are single points on those structures. optB88-vdW is close kin to rev-vdW-DF2, so their agreement shows little, and RPBE has no dispersion, so it binds large fragments too weakly. A star marks what is adsorbed. Each fragment is alone in its cell on a clean face, where a film that grows is crowded and rough. Energies are electronic, with no zero-point energy unless they say so. The slab is Al110Zr30, with its lowest 80 atoms held, in a cell of 2.45 nm² by 30 Å, with a dipole correction. Its k-mesh is 2×2 shifted for structures and 2×2 shifted for energies, which are extrapolated from a Gaussian smearing of 0.2 eV. Each energy had a search for lower electronic states. rev-vdW-DF2's also tested for a magnet, and the other methods have spin only where it found one. Wavenumbers are with the slab held still, so by the reduced mass the stretch of a bond to one of its atoms is too low, by up to about half where that atom is much the lighter. Reactants and products are each at their lowest found, and apart, from runs that aren't among those timed here. Atoms count as bonded within 1.22 times the sum of their covalent radii plus 0.1 Å, and hollows of different stacking aren't told apart.", "search": "The learned potential PET-MAD began 18 scans and 40 guesses with the bonds half made, and refined the lowest, which it also tried at 24 other places. Another learned potential climbed from 32 copies of the lowest tops. DFT tried 3 of the lowest paths, and a lower one may exist. Moves between sites and conformers are taken to be faster than the step. One calculator jumped between all these structures, which is the likely cause of any warning on its trajectory's energy.", "known_errors": ["Against 15 barriers of small molecules on Ru, Rh, Ir and NiAl, derived from measurements (three are those of functionals that match molecular beams, one of them RPBE), the mean absolute error was 0.41 eV (46% of the mean size) in rev-vdW-DF2, 0.50 (55%) in r²SCAN+rVV10, 0.35 (39%) in optB88-vdW and 0.16 (18%) in RPBE. On average rev-vdW-DF2 put the 7 from the gas 0.56 eV (77%) too low, the 5 splittings on the surface 0.29 eV (31%) too low and the 3 recombinations 0.28 eV (22%) too high. In rev-vdW-DF2, 29 differences between them of over 0.2 eV (0.87 on average) were 58% off, and 86% had the right sign. So rev-vdW-DF2 missed our pass mark (0.2 eV and 25%, with differences under 50% off and 85% right in sign). RPBE met it. Trends between faces are barely tested. No measured case had a halogen, a precursor or a large ligand, or was on Mo or a silicide.", "In all 26 whole reactions that were checked against tabulated enthalpies (of metal halides, carbonyls and RuO₄), all four methods put the way from the gaseous precursor to the film too far uphill, by a mean 1.6 to 1.9 eV a molecule (47% to 57% of the mean size). Their spread doesn't show this error, and how it's shared among the steps is unknown.", "A random 162 steps were searched again on PET-MAD alone, about three times as hard and from another seed. In rev-vdW-DF2 its top was over 0.1 eV lower (about 14% of a typical barrier) in 24, and that much higher in 11. Only 10 of the lower ones were converged saddles that lead to the products, and those were at most 0.5 eV lower.", "As a test of the program alone, VASP made r²SCAN+rVV10 single points on the same structures for 1099 steps of smaller fragments without spin. Its barriers differed from our DFT code's by a mean 0.004 eV (0.6% of their mean size), and by at most 0.03."], "outcome": "The top is a saddle that was converged on DFT's forces, with a negative curvature along its mode. DFT relaxations from its two sides gave the structures before and after it. Those could stop at 0.05 eV/Å, so either may be a shelf and no true minimum.", "top_above_the_reactants_eV": {"rev-vdW-DF2": 1.14, "r²SCAN+rVV10": 1.15, "optB88-vdW": 1.18, "RPBE": 1.69, "range": "0.55 eV, 43% of their mean size (0.04 eV without RPBE)"}, "rates": {"about": "By transition-state theory, at kT/h over the highest in free energy of the top and the two sides, with no tunnelling, diffusion or count of equivalent paths. Where two fragments meet, a constant is per site, and is to be multiplied by both coverages. The adsorbate's atoms vibrate harmonically on a rigid slab, with imaginary modes and those under 50 cm⁻¹ raised to that, which understates the entropy of what is loosely bound.", "°C": [200, 300, 400], "forward": {"rev-vdW-DF2_zero_point_change_to_the_top_eV": 0.02, "rev-vdW-DF2_prefactor_over_the_top_at_300_°C_per_s": "1.4e+11", "log10_rate_constant_per_s": {"rev-vdW-DF2": [-1.1, 1.0, 2.5], "r²SCAN+rVV10": [-1.3, 0.9, 2.4], "optB88-vdW": [-1.6, 0.6, 2.2], "RPBE": [-7.1, -3.9, -1.7], "range": [6.0, 4.9, 4.2], "range_without_RPBE": [0.5, 0.4, 0.3]}}, "backward": {"rev-vdW-DF2_zero_point_change_to_the_top_eV": 0.01, "rev-vdW-DF2_prefactor_over_the_top_at_300_°C_per_s": "3.2e+12", "log10_rate_constant_per_s": {"rev-vdW-DF2": [-5.2, -2.1, 0.1], "r²SCAN+rVV10": [-7.0, -3.6, -1.2], "optB88-vdW": [-4.0, -1.1, 0.9], "RPBE": [-5.3, -2.2, 0.0], "range": [3.0, 2.5, 2.1], "range_without_RPBE": [3.0, 2.5, 2.1]}}}, "in_rev-vdW-DF2": {"apart": {"Al(CH3CH(CH2)CH3)3I*": "I to 2 Al", "ZrI3*": "Zr to 5 Al; I to 1 Al (×3)", "Al(CH3CH(CH2)CH3)2I*": "Al to 2 Al and 1 Zr; C to 1 Al; I to 1 Al", "Zr(CH3CH(CH2)CH3)I3*": "Zr to 4 Al and 1 Zr; C to 1 Al; I to 1 Al (×3)"}, "along_the_path": {"before": {"eV_against_the_top_on_the_structures_mesh": -0.8, "parting_Al1–C28_Å": 2.01, "forming_C28–Zr42_Å": 4.15, "bonded": "I to 2 Al; Zr to 5 Al and 1 Zr; I to 1 Al; I to 2 Al and 1 Zr (×2)"}, "top": {"eV_against_the_top_on_the_structures_mesh": 0.0, "parting_Al1–C28_Å": 2.9, "forming_C28–Zr42_Å": 2.51, "bonded": "I to 1 Al (×3); Zr to 5 Al; I to 2 Al and 1 Zr"}, "after": {"eV_against_the_top_on_the_structures_mesh": -0.26, "parting_Al1–C28_Å": 4.91, "forming_C28–Zr42_Å": 2.5, "bonded": "C to 1 Al; I to 1 Al (×3); Zr to 5 Al; I to 2 Al and 1 Zr"}}, "at_the_top": {"bonds_to_the_slab_Å": {"I41–Al(s)": [2.9], "Zr42–Al(s)": [2.85, 3.0, 3.01, 3.05, 3.06], "I43–Al(s)": [2.76], "I44–Al(s)": [2.86, 3.16], "I44–Zr(s)": [3.24], "I45–Al(s)": [2.9]}, "own_bonds_Å": {"Al1–C2": 1.96, "C2–C5": 1.54, "C5–C7": 1.53, "C5–C11": 1.53, "Al1–C15": 1.99, "C15–C18": 1.55, "C18–C20": 1.53, "C18–C24": 1.53, "C28–C31": 1.52, "C31–H32": 1.15, "C31–C33": 1.53, "C31–C37": 1.53, "Al1–I41": 2.65, "C28–Zr42": 2.51, "C31–Zr42": 2.71, "H32–Zr42": 2.09, "Zr42–I43": 3.05, "Zr42–I44": 3.15, "Zr42–I45": 3.09}, "bader_charge_e": -1.17, "bader_charges_e": {"Al1": 2.1, "C2": -0.71, "C5": 0.08, "C7": 0.02, "C11": 0.01, "C15": -0.68, "C18": 0.09, "C20": 0.02, "C24": 0.02, "C28": -0.48, "C31": 0.03, "C33": 0.02, "C37": 0.02, "I41": -0.74, "Zr42": 1.32, "I43": -0.64, "I44": -0.61, "I45": -0.61}, "work_function_eV": {"clean": 4.21, "with_it": 3.87}, "d_band_centre_of_the_bonded_atoms_when_clean_eV": 1.24, "largest_move_of_a_slab_atom_Å": 0.27, "wavenumbers_cm-1": "49i 7i 20 24 27 31 34 39 42 52 55 56 67 69 75 78 86 89 94 98 104 113 121 125 127 135 139 149 160 166 176 201 220 229 250 256 258 285 291 299 331 343 368 374 386 397 410 460 505 549 613 660 681 692 742 783 801 803 873 889 899 926 938 940 942 945 950 966 988 1016 1025 1054 1084 1120 1144 1155 1157 1168 1178 1186 1196 1211 1282 1297 1300 1319 1337 1348 1353 1360 1361 1370 1380 1382 1394 1424 1424 1427 1430 1432 1441 1442 1445 1446 1448 1453 1457 1503 2403 2811 2852 2882 2896 2920 2921 2922 2926 2927 2933 2935 2950 2957 2967 2984 2985 2991 2996 3002 3004 3005 3007 3010 3015 3033 3057", "structure_Å": "Al1 0.00 0.00 3.94; C2 1.31 -1.22 3.13; H3 1.55 -0.92 2.10; H4 2.22 -0.95 3.72; C5 1.10 -2.74 3.20; H6 0.44 -3.03 2.36; C7 0.42 -3.22 4.49; H8 -0.58 -2.76 4.62; H9 0.27 -4.31 4.48; H10 1.03 -2.97 5.37; C11 2.43 -3.48 3.03; H12 2.99 -3.10 2.16; H13 2.29 -4.57 2.91; H14 3.08 -3.32 3.91; C15 -0.33 0.24 5.89; H16 -0.77 -0.69 6.29; H17 -1.09 1.02 6.02; C18 0.90 0.59 6.77; H19 0.50 0.84 7.78; C20 1.67 1.82 6.29; H21 2.17 1.62 5.32; H22 1.01 2.69 6.15; H23 2.46 2.10 7.01; C24 1.84 -0.60 6.96; H25 2.65 -0.35 7.66; H26 1.31 -1.48 7.34; H27 2.32 -0.89 6.00; C28 -2.41 -0.94 2.62; H29 -1.71 -1.77 2.82; H30 -1.94 -0.03 2.22; C31 -3.49 -0.68 3.65; H32 -4.52 -1.06 3.30; C33 -3.37 -1.43 4.98; H34 -4.30 -1.34 5.55; H35 -3.16 -2.50 4.83; H36 -2.56 -1.00 5.59; C37 -3.73 0.82 3.87; H38 -4.65 0.99 4.44; H39 -3.81 1.36 2.92; H40 -2.89 1.24 4.44; I41 0.01 2.45 2.93; Zr42 -4.36 -1.97 1.42; I43 -6.69 -3.31 2.86; I44 -6.64 0.17 1.76; I45 -2.99 -4.45 2.66; Al(s) 0.22 2.72 0.05; Al(s) -4.36 -2.11 -1.42; Al(s) -4.27 -4.65 0.06; Al(s) -6.73 -3.28 0.11; Al(s) -1.99 -0.97 -0.22; Al(s) -4.30 0.53 -0.33; Zr(s) -6.82 -0.69 -1.35; Al(s) -6.89 2.08 -0.35"}}, "notes": ["Whatever has over nine atoms other than H is in a wider cell than the rest. Each energy is taken against its own cell's clean slab."], "run_times": ["a search for a fragment's poses with the learned potential PET-MAD (181 atoms): 2,713 s on 16 vCPUs (Intel Xeon).", "a search for a step's saddles with the learned potential PET-MAD (185 atoms): 3,651 s on 16 vCPUs (Intel Xeon).", "rev-vdW-DF2 search for a saddle and its ends in our DFT code, with the learned potential PET-MAD choosing the steps, 2 runs (185 atoms): 3,827 to 12,790 s each on 16 vCPUs (Intel Xeon).", "rev-vdW-DF2 relaxation of a slab in our DFT code (140 atoms): 65 s on 16 vCPUs (AMD EPYC).", "rev-vdW-DF2 single point on a slab in our DFT code, with a search for lower electronic states, 3 runs (140 to 185 atoms): 97 to 773 s each on 16 vCPUs (Intel Xeon).", "r²SCAN+rVV10 single point on a slab in our DFT code, with a search for lower electronic states, 2 runs (140 to 185 atoms): 175 to 195 s each on 16 vCPUs (AMD EPYC).", "optB88-vdW single point on a slab in our DFT code, with a search for lower electronic states, 2 runs (140 to 185 atoms): 56 to 287 s each on 16 vCPUs (AMD EPYC, Intel Xeon).", "RPBE single point on a slab in our DFT code, with a search for lower electronic states, 2 runs (140 to 185 atoms): 41 to 129 s each on 16 vCPUs (AMD EPYC, Intel Xeon).", "searches for saddles and their ends with a learned potential, and not DFT (185 atoms): 41 s on one shared H100.", "rev-vdW-DF2 force constants of an adsorbate by finite differences in our DFT code, 8 runs (185 atoms): 946 to 4,057 s each on 16 vCPUs (AMD EPYC, Intel Xeon)."]}